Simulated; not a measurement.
{"formula": "C15H16INORu", "space_group": "P-1", "property": "orbital make-up of the electronic states", "method": {"name": "r²SCAN+rVV10, with Löwdin's projections of the states", "program": "our DFT code", "known_error": "In our tests on 61 crystals, our DFT code and VASP agreed within 0.05 eV on a centre and 1 point on a share nine times in ten, but another choice of orbitals often changes a share by 10 to 60% of itself, and typically moves a centre by 0.1 eV, or by 0.3 for an early metal's d and 0.7 for a metal's p."}, "notes": ["Our DFT code projects the states on free atoms' orbitals, made orthogonal by Löwdin's method, and our own script averages over energy, so counts and shares are approximate.", "A shell's centre is the mean energy of the middle 80% of its filled states, over all its element's atoms, and its marks are the means around their 10% and 90% points. Its count includes its share of the bonds, so a formally empty shell has one too.", "Energies are from the valence-band top, and states are counted down to −12 eV. A shell may have gaps between its marks, so its centre is a mean and needn't be a level. Weight in a distant band can pull a mark far out, and the centre too.", "The shares of the highest filled and the lowest empty state are means over any states that are degenerate with them. Those within 0.3 eV can differ, since a flatter band nearby can outweigh that state.", "The rest of the states lies in shells that aren't named, such as most elements' outer s, or in no orbital, as between the atoms. Most metals' empty p shells aren't projected on, so their neighbours' counts and shares take in part of that weight.", "These states are calculated without spin–orbit coupling, which would split I 5p.", "The remaining notes are on the crystal's structure and ground state.", "In a crystal of molecules, the gap in r²SCAN+rVV10 was typically 35 to 45% narrower than by G₀W₀ in our tests."], "caution": "Some of these results are doubtful; see the notes after them.", "values": {"filled_shells": {"N 2p": {"electrons_per_atom": 3.5, "centre_eV": -5.88, "lower_mark_eV": -11.0, "upper_mark_eV": -3.0}, "H 1s": {"electrons_per_atom": 0.7, "centre_eV": -6.22, "lower_mark_eV": -10.0, "upper_mark_eV": -3.9}, "Ru 4d": {"electrons_per_atom": 6.9, "centre_eV": -2.1, "lower_mark_eV": -6.6, "upper_mark_eV": -0.1}, "C 2p": {"electrons_per_atom": 2.8, "centre_eV": -5.61, "lower_mark_eV": -9.5, "upper_mark_eV": -2.5}, "O 2p": {"electrons_per_atom": 4.5, "centre_eV": -6.44, "lower_mark_eV": -9.3, "upper_mark_eV": -3.0}, "I 5p": {"electrons_per_atom": 5.5, "centre_eV": -1.41, "lower_mark_eV": -2.6, "upper_mark_eV": -0.2}}, "shares_within_0.3_eV_of_the_valence_band_top_percent": {"Ru 4d": 51, "I 5p": 28, "C 2p": 16, "N 2p": 1, "H 1s": 1, "the rest": 4}, "shares_within_0.3_eV_of_the_conduction_band_bottom_percent": {"C 2p": 44, "Ru 4d": 25, "N 2p": 11, "I 5p": 10, "H 1s": 2, "O 2p": 1, "the rest": 7}, "shares_of_the_highest_filled_state_percent": {"Ru 4d": 53, "I 5p": 27, "C 2p": 15, "N 2p": 1, "H 1s": 1, "the rest": 3}, "shares_of_the_lowest_empty_state_percent": {"C 2p": 39, "Ru 4d": 29, "N 2p": 11, "I 5p": 11, "H 1s": 2, "O 2p": 1, "the rest": 7}}, "structure": {"cell": {"a": 8.322, "b": 9.063, "c": 10.439, "alpha": 82.63, "beta": 86.34, "gamma": 63.82}, "sites": [["N", "2i", 0.121, 0.0517, 0.2001], ["H", "2i", -0.0062, 0.7251, 0.0885], ["H", "2i", 0.0619, 0.1854, 0.5429], ["H", "2i", 0.0959, 0.455, 0.801], ["H", "2i", 0.1229, 0.9243, 0.549], ["H", "2i", 0.177, 0.6571, 0.8666], ["H", "2i", 0.2048, 0.5338, 0.2931], ["H", "2i", 0.2405, 0.0035, 0.8573], ["H", "2i", 0.2658, 0.7604, 0.4609], ["H", "2i", 0.3022, 0.3085, 0.5044], ["H", "2i", 0.3172, 0.6714, 0.1008], ["H", "2i", 0.3256, 0.7449, 0.8208], ["H", "2i", 0.3553, 0.8317, 0.5754], ["H", "2i", 0.3846, 0.8865, 0.1708], ["H", "2i", 0.3911, 0.4312, 0.7477], ["H", "2i", 0.4196, 0.4634, 0.5786], ["H", "2i", 0.5108, 0.5447, 0.6842], ["Ru", "2i", 0.202, 0.2146, 0.2776], ["C", "2i", 0.0243, 0.5317, 0.716], ["C", "2i", 0.0307, 0.8148, 0.1211], ["C", "2i", 0.0535, 0.9155, 0.8112], ["C", "2i", 0.0615, 0.2743, 0.4634], ["C", "2i", 0.0701, 0.6464, 0.6362], ["C", "2i", 0.1, 0.0341, 0.8483], ["C", "2i", 0.1376, 0.4599, 0.3327], ["C", "2i", 0.1881, 0.3428, 0.4441], ["C", "2i", 0.1993, 0.7465, 0.7953], ["C", "2i", 0.2087, 0.7849, 0.1279], ["C", "2i", 0.2245, 0.6825, 0.6612], ["C", "2i", 0.243, 0.8068, 0.5554], ["C", "2i", 0.2474, 0.9051, 0.1675], ["C", "2i", 0.397, 0.5198, 0.6683], ["C", "2i", 0.4228, 0.0456, 0.322], ["O", "2i", 0.4377, 0.0565, 0.6443], ["I", "2i", 0.3241, 0.2867, 0.0395]], "relaxed_in": "r²SCAN+rVV10", "starting_structure": "a measured one from the Crystallography Open Database"}, "ground_state": {"method": "r²SCAN+rVV10", "program": "our DFT code", "energy_above_hull_meV_per_atom": 162, "magnetic_order": "none"}, "notes_on_the_results": {"notes": ["What a shell has below the lowest energy that is counted, as in the 2s bands of N, O and F, is left out, so its count can be short. That limit may run through a band here, so the marks and centres of N 2p and H 1s may depend on it.", "The remaining notes are on the crystal's structure and ground state.", "Its volume ends 7% smaller than in the measured structure from which it began. The calculation leaves out thermal and zero-point expansion."]}, "run_times": {"this_property": ["Our DFT code, r²SCAN+rVV10 single point with density of states (70 atoms, 36 k-points, 336-point k-mesh for the density of states): 4.8 min on 16 vCPUs (Intel Xeon)."]}}